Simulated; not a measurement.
{"formula": "CsGeBr3", "space_group": "R3m", "property": "the gap in a hybrid whose share of exact exchange follows the crystal's screening", "method": {"name": "a dielectric-dependent hybrid, starting from the crystal as relaxed in r²SCAN+rVV10", "program": "dft", "run_in": "DD-r²SCANH with spin–orbit coupling", "in_general": "DD-r²SCANH is r²SCAN with a share 1/ε∞ of exact exchange at every range. Elements beyond Ni bring spin–orbit coupling, except beside some lanthanides. Zero-point motion, narrowing wide gaps by up to 1 eV, is omitted. Allowing for both, over 39 solids (Riemelmoser et al., 2026, Nat. Commun. 17, 8323) its mean error was 0.1 eV for gaps under 4.5 eV and 0.4 above. HSE06 rivals it only below 2 eV. The DFT code gives the permittivity and the levels, and our own scripts find the band edges among them.", "caveats": ["This hybrid has no fitted number, but its authors chose r²SCAN as its base by agreement with measured band gaps, and this crystal may have been among those compared."]}, "structure": {"cell": {"a": 7.827, "c": 9.849}, "sites": [["Cs", "3a", 0, 0, 0], ["Ge", "3a", 0, 0, 0.4767], ["Br", "9b", 0.1606, 0.8394, 0.3423]], "relaxed_in": "r²SCAN+rVV10", "starting_structure": "a calculated one from the Materials Project"}, "values": {"band_gap_by_DD-r²SCANH_in_eV": 2.0, "excess_of_the_least_direct_gap_over_the_band_gap_by_DD-r²SCANH_in_eV": 0, "electronic_permittivity_by_r²SCAN": 5.07}, "notes_on_the_results": {"notes": ["The DFT code calculated the crystal as relaxed in r²SCAN+rVV10, with no atom moved, in the dielectric-dependent hybrid DD-r²SCANH, which here is r²SCAN with 19.7% exact exchange at every range.", "That share is the inverse of the electronic permittivity, which by perturbation theory in r²SCAN is 5.07, the mean of the principal values 4.99, 5.11 and 5.11.", "Band gap in DD-r²SCANH, with spin–orbit coupling: 2.00 eV, direct, at the zone-boundary point k = (0, 0, 1.5). Without the coupling the band gap is 2.06 eV. Here k is in the reciprocal axes of the conventional cell."]}, "run_times": {"this_calculation": ["r²SCAN DFPT permittivity and Born charges with their ground state (5 atoms, 128 k-points, 686-point k-mesh for the density and further k-points of its own for the field's response): 62 s on 4 vCPUs (AMD EPYC).", "r²SCAN-based global hybrid single point with band energies (5 atoms, 108 k-points, bands at 1 k-point): 19 s on 16 vCPUs (AMD EPYC).", "r²SCAN+SOC single point with band energies (5 atoms, 32 k-points, with a search for the band edges over many further k-points): 6 s on 16 vCPUs (AMD EPYC).", "r²SCAN-based global hybrid+SOC single point with band energies (5 atoms, 108 k-points, bands at 1 k-point): 2.7 min on 16 vCPUs (AMD EPYC).", "Together these used 54 vCPU-minutes."]}}